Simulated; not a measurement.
{"formula": "Sr2P6O17", "space_group": "P2_1", "property": "doping limits", "method": {"name": "r²SCAN supercells of the charged native defects, at one k-point, corrected for their size, and set against HSE06's band edges", "program": "VASP 6.6.1, with our DFT code for the band edges and the permittivity, and pydefect 0.10.1 for the correction", "known_error": "Where two crystals' limits differed by 0.75 eV or more, the one with the lower value had reached the higher measured carrier density in 26 of 26 p-type pairs, mostly against three oxides, and 36 of 47 n-type ones, and in wide gaps the limits can be too hopeful by 0.7 eV or more."}, "notes": ["The limits are from vacancies of Sr, P and O; interstitial Sr, P and O; the antisites O on Sr, O on P, Sr on O, P on O and P on Sr. Of the sites of P and O, only three each were calculated. Net charges are in brackets, with any spin. With its electrons paired, each is taken at its usual charges, or, if it has none, at growing charges of both signs, up to one that is too great for it, and beyond 4 only as far as its ions' full charges lead. Unpaired electrons are tried where one of those states has a level for them. A listed state needn't be the defect's stable one anywhere in the gap, and at a high charge may include carriers that the host traps beside it. The supercell has 100 atoms, and its images lie 8.7 Å apart. There, at one mean-value k-point, away from Γ, VASP relaxed 147 defect structures with PBEsol, and then, with r²SCAN, each defect's best at each charge that it held. A relaxation stops, often at its first step in the second functional, once it is predicted to gain under 4 meV more in the first or 8 meV in the second, and that gain is counted. One that runs out of steps may have up to 50 meV left. The size correction (after Kumagai and Oba) uses a static permittivity of 5.6 to 7.1 by axis.", "A limit is the Fermi level at which the first of these native defects costs nothing, and says nothing of whether a dopant dissolves or is shallow.", "Aligned by the mean electrostatic potential, HSE06's valence-band top lies 0.85 eV below r²SCAN's, and its conduction-band bottom 0.37 eV above r²SCAN's, whose gap is 6.26 eV with the supercell's settings. HSE06 can make a gap this wide too narrow, and both limits too hopeful. In our tests the limits were up to 0.7 eV too hopeful in main-group oxides and nitrides, and the gaps fell shortest in salts, while those of titanates and a tantalate were about right. The chemical potentials are bounded by the crystal's competing phases, calculated in our DFT code with r²SCAN at 0 K, and by O₂ at 1000 K and 1 bar, with free energies from CODATA and the NIST-JANAF tables. Any lower form of its own formula is ignored.", "The remaining notes are on the crystal's structure and ground state.", "The gap in r²SCAN is typically 20 to 30% too narrow, by our tests."], "values": {"host_band_gap_eV": 7.49, "p_type_limit_above_valence_band_eV": null, "n_type_limit_below_conduction_band_eV": null, "growth_for_these_limits": "the best for each doping", "are_only_lower_bounds": true}, "structure": {"cell": {"a": 7.189, "b": 13.318, "c": 7.204, "beta": 105.33}, "sites": [["Sr", "2a", 0.19, 0, 0.3784], ["Sr", "2a", 0.2155, 0.7143, 0.6716], ["P", "2a", 0.0134, 0.7799, 0.1016], ["P", "2a", 0.2425, 0.4595, 0.0228], ["P", "2a", 0.2592, 0.4911, 0.4466], ["P", "2a", 0.318, 0.2695, 0.4985], ["P", "2a", 0.3243, 0.9666, 0.8817], ["P", "2a", 0.34, 0.1811, 0.8839], ["O", "2a", 0.079, 0.8212, 0.3], ["O", "2a", 0.0946, 0.552, 0.4727], ["O", "2a", 0.1238, 0.1846, 0.8908], ["O", "2a", 0.1443, 0.5239, 0.8617], ["O", "2a", 0.1464, 0.7505, 0.9882], ["O", "2a", 0.1521, 0.3537, 0.031], ["O", "2a", 0.1693, 0.1924, 0.4134], ["O", "2a", 0.2064, 0.3754, 0.4618], ["O", "2a", 0.2269, 0.979, 0.0359], ["O", "2a", 0.2553, 0.5065, 0.2223], ["O", "2a", 0.2469, 0.9033, 0.7091], ["O", "2a", 0.3517, 0.076, 0.7856], ["O", "2a", 0.3634, 0.2614, 0.7338], ["O", "2a", 0.4564, 0.5155, 0.5623], ["O", "2a", 0.455, 0.435, 0.0198], ["O", "2a", 0.479, 0.1921, 0.0709], ["O", "2a", 0.4942, 0.7748, 0.5459]], "relaxed_in": "r²SCAN", "starting_structure": "a measured one from the Crystallography Open Database"}, "ground_state": {"method": "r²SCAN", "program": "our DFT code", "energy_above_hull_meV_per_atom": 0, "magnetic_order": "none"}, "notes_on_the_results": {"notes": ["p-type limit: not settled, since a calculation gave no energy for interstitial P (5+), which might pin first. The structures that did settle put it at 1.09 eV or more, counted from the valence-band top into the gap. With the Fermi level at that value, the O vacancy (2+) costs nothing. This is with chemical potentials, counted from the elements at 0 K, of −8.82 eV for Sr, −4.66 eV for P and −1.10 eV for O, in equilibrium with O₂ gas at 1000 K and 1 bar and solid P₂O₅ from the Materials Project.", "In that growth, with the Fermi level at the valence-band top, the formation energies, in the order in which the donors would pin it, are −2.19 eV for the O vacancy (2+), −0.81 eV for interstitial Sr (2+), −0.69 eV for Sr on O (4+), 1.89 eV for Sr on O (3+, spin 1/2), 1.11 eV for P on Sr (+), 3.57 eV for P on O (3+), 4.79 eV for P on O (4+, spin 1/2), 1.32 eV for the O vacancy (+, spin 1/2), 3.22 eV for Sr on O (2+), 4.19 eV for P on O (2+, spin 1/2), 6.65 eV for O on Sr (3+, spin 1/2), 6.68 eV for O on Sr (2+, spin 1), 6.21 eV for interstitial Sr (+, spin 1/2), 6.27 eV for O on Sr (+, spin 1/2), 6.45 eV for P on O (+), 7.83 eV for Sr on O (+, spin 1/2) and 7.93 eV for O on P (+). Where a defect costs more at a greater charge, by these energies it never takes that charge with the Fermi level in the gap. For a lower form of Sr on O (2+), a lower form of P on O (3+), P on O (5+) and P on Sr (2+) there is only a rough estimate from PBEsol, by which each would pin the Fermi level later. Around the O vacancy (2+), one P atom nearby moves 1.3 Å away from the site, and then has 4 O at 1.46 to 1.62 Å.", "n-type limit: not settled, since a calculation gave no energy for the P vacancy (5−) and interstitial O (2−), which might pin first. The structures that did settle put it at 2.50 eV or more, counted from the conduction-band bottom into the gap. With the Fermi level at that value, the Sr vacancy (2−) costs nothing. This is with chemical potentials, counted from the elements at 0 K, of −6.52 eV for Sr, 0.00 eV for P and −3.02 eV for O, in equilibrium with elemental P and solid SrP₂O₆ from the Materials Project.", "In that growth, with the Fermi level at the conduction-band bottom, the formation energies, in the order in which the acceptors would pin it, are −4.99 eV for the Sr vacancy (2−), −4.23 eV for O on Sr (3−, spin 1/2), −4.14 eV for P on O (3−), −1.77 eV for P on O (2−, spin 1/2), −0.72 eV for P on O (−), −1.46 eV for O on P (4−, spin 1/2), −0.76 eV for O on P (5−), −0.16 eV for O on Sr (2−), 1.60 eV for O on P (3−), 1.50 eV for the Sr vacancy (−, spin 1/2), 4.84 eV for O on P (2−, spin 1/2) and 8.84 eV for O on P (−). Where a defect costs more at a greater charge, by these energies it never takes that charge with the Fermi level in the gap. For O on Sr (4−), a lower form of O on P (5−), O on P (7−), Sr on O (2−), Sr on O (4−) and a lower form of P on O (3−) there is only a rough estimate from PBEsol, by which each would pin the Fermi level later. Around the Sr vacancy (2−), its 7 nearest O (at first 2.47 to 2.64 Å away) move by 0.1 to 0.4 Å outwards.", "O on Sr (4+), O on P (3+), O on P (2+), P on O (7+), P on O (6+) and P on Sr (3+) are left out, since each doesn't hold that charge here, and takes electrons from the valence band or from distant atoms. O on Sr (−) is left out, since it gave no energy, so a limit may in truth lie deeper in the gap. Whether a defect holds a charge was tested only in PBEsol or r²SCAN, so a state that is left out might be held with the Fermi level between r²SCAN's band edge and HSE06's. One of the runs for each of O on Sr (2+, spin 1), O on P (+), O on P (3+), Sr on O (4+), P on O (3+), P on O (7+), O on Sr (4−), O on P (3−), O on P (5−) and O on P (7−) gave no usable energy, so a cheaper form may have been missed. A hole or an electron in a wide orbital that is made of a band's own states is taken to move with that band's edge from r²SCAN to HSE06. The formation energies above include that change, which is 0.37 eV for interstitial Sr (+, spin 1/2), 1.71 eV for O on Sr (2+, spin 1), 1.71 eV for O on Sr (3+, spin 1/2), 0.85 eV for O on Sr (+, spin 1/2) and 0.85 eV for the Sr vacancy (−, spin 1/2)."]}, "run_times": {"this_property": ["Our DFT code, r²SCAN single point (50 atoms, 20 k-points): 15 s on 16 vCPUs (AMD EPYC).", "Our DFT code, HSE06 single point with band energies (50 atoms, 12 k-points, bands at 1 k-point): 4.1 min on 32 vCPUs (AMD EPYC).", "Our DFT code, r²SCAN single point with band energies (50 atoms, 32 k-points, bands at 4 k-points): 25 s on 16 vCPUs (AMD EPYC).", "Our DFT code, r²SCAN DFPT Γ-point phonons, permittivity and Born charges with their ground state (50 atoms, 20 k-points, further k-points of its own for the field's response): 7.2 min on 16 vCPUs (AMD EPYC).", "pydefect, finite-size charge corrections, 163 runs: 2 to 4 s each on 4 vCPUs, summing to 7.3 min.", "Our DFT code, r²SCAN DFPT permittivity and Born charges with their ground state (50 atoms, 20 k-points, further k-points of its own for the field's response): 73 s on 16 vCPUs (Intel Xeon).", "Our DFT code, RPA@r²SCAN dielectric matrix at one q-point with its ground state (50 atoms, 2 k-points, 2,775 empty bands, 100 eV screening cutoff): 2.5 min on 16 vCPUs (AMD EPYC).", "Our DFT code, DD-RSH-CAM single point (50 atoms, 12 k-points): 6.5 min on 32 vCPUs (Intel Xeon).", "Our DFT code, DD-RSH-CAM's screened stand-in single point with band energies (50 atoms, 12 k-points, bands at 1 k-point): 5.1 min on 32 vCPUs (Intel Xeon).", "Its runs, timed or not, include those on the perfect crystal, and any on an element, but not those behind its hull of competing phases."]}}